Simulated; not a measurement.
{"formula": "Rb2CO3", "space_group": "P2_1/c", "property": "relaxed structure and ground state", "method": {"name": "r²SCAN", "program": "dft", "in_general": "The crystal is relaxed with density functional theory in a plane-wave PAW code, using r²SCAN, a meta-GGA functional, with spin. DFT starts from a learned potential's guess (PET-MAD or PET-OMat) where that lies near the starting structure, and from the starting structure too where the guess goes far. A few collinear magnetic orders are tried wherever a moment survives, and the relaxation keeps the starting symmetry unless such an order lowers it. All this is at 0 K, for perfectly ordered crystals, without zero-point energy, spin–orbit coupling, a Hubbard U or long-range dispersion forces."}, "values": {"volume_Å3_per_atom": 17.97, "density_g_per_cm3": 3.56, "formation_energy_eV_per_atom": -1.885, "cohesive_energy_eV_per_atom": 4.82, "band_gap_eV": 4.16, "least_direct_gap_eV": 4.16, "magnetic_order": "none"}, "structure": {"cell": {"a": 5.866, "b": 10.044, "c": 7.399, "beta": 98.32}, "sites": [["Rb", "4e", 0.2371, 0.2258, 0.474], ["Rb", "4e", 0.2596, 0.5824, 0.3102], ["C", "4e", 0.2521, 0.5823, 0.7401], ["O", "4e", 0.089, 0.6332, 0.8177], ["O", "4e", 0.2379, 0.0397, 0.1826], ["O", "4e", 0.4301, 0.6528, 0.7164]], "relaxed_in": "r²SCAN", "starting_structure": "a measured one from the Crystallography Open Database", "before_relaxation": {"space_group": "P2_1/c", "cell": {"a": 5.875, "b": 10.129, "c": 7.307, "beta": 97.29}, "sites": [["Rb", "4e", 0.2386, 0.2344, 0.4765], ["Rb", "4e", 0.2568, 0.5824, 0.2965], ["C", "4e", 0.2623, 0.5824, 0.7557], ["O", "4e", 0.1015, 0.6343, 0.8344], ["O", "4e", 0.2449, 0.0373, 0.1994], ["O", "4e", 0.4406, 0.6501, 0.7333]]}}, "measured": ["Measured at an unlisted temperature: a = 5.875 Å, b = 10.129 Å, c = 7.307 Å and β = 97.29° (Chemistry - A European Journal 11, 1119, 2005; COD 1536449). The relaxed volume is the same. In the measured cell, the relaxed fractional coordinates put every atom within 0.14 Å of its measured place."], "notes_on_the_results": {"notes": ["Relaxed Rb₂CO₃: space group P2_1/c, 24 atoms in the primitive cell, 17.97 Å³ per atom, 3.56 g/cm³", "Neighbours: Rb1 has 6 O at 2.78 to 3.02 Å [RbO₆ octahedron, angles 80 to 111°]. Rb2 has 9 O (8 at 2.96 to 3.11 and 1 at 3.67 Å), 4 C at 3.19 to 3.41 Å and 3 Rb (1 at 3.64, 1 at 3.69 and 1 at 3.79 Å) [1 more O at 4.06 Å]. C has 3 O at 1.29 Å and 1 Rb at 3.19 Å. O1 has 1 C at 1.29 Å and 5 Rb (4 at 2.78 to 3.03 and 1 at 3.67 Å). O2 has 1 C at 1.29 Å and 5 Rb at 2.82 to 3.04 Å. O3 has 1 C at 1.29 Å and 5 Rb at 2.84 to 3.11 Å.", "DFT ends in this structure both from the starting structure and from a learned potential's guess.", "Formation energy: −1.885 eV per atom, from bcc Rb (space group Im-3m), graphite (space group P6_3/mmc) and O₂ molecules.", "Cohesive energy: 4.82 eV per atom, from free atoms. The elements' own are Rb 0.75, C 7.61, O 2.84.", "Magnetism: no moments survive from a start with parallel spins.", "Band gap (r²SCAN): 4.16 eV, direct, at Γ."]}, "run_times": {"this_calculation": ["r²SCAN single point, 2 runs (24 atoms): 9 s (24 k-points, spin-polarised) and 21 s (90 k-points) on 16 vCPUs.", "r²SCAN single point (24 atoms, 24 k-points, spin-polarised): 14 s on 4 vCPUs (AMD EPYC).", "r²SCAN relaxation, 2 runs (24 atoms): 9 s (20 k-points, 5 steps) and 11 s (24 k-points, 7 steps) on 16 vCPUs (AMD EPYC).", "r²SCAN single point with band energies, 2 runs (24 atoms, 24 k-points): 6 s (bands at 21 k-points) and 16 s (bands at 80 k-points) on 16 vCPUs (AMD EPYC).", "Together these used 20 vCPU-minutes."]}}